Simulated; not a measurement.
{"formula": "Cr3O8", "space_group": "C2/m", "property": "magnetic ordering temperature, exchange couplings and magnons", "method": {"name": "r²SCAN+U+rVV10 (U = 1 eV on Cr) fit to collinear orders' energies, with a classical Monte Carlo", "program": "The DFT code and UppASD 6.0.2", "known_error": "On oxides and fluorides with a U it was mostly too low, and came within a quarter of the measured ordering temperature for 7 of 9 in our first test but only 1 of 11 in a second, where it gave 0.1 to 2 times the measured one, and it was far too high for a ferromagnetic iodide."}, "notes": ["These values belong to the calculated collinear order, which may well not be the real one, and another order would have others.", "The couplings are from the energies of collinear orders, with the relaxed crystal held. 10 runs were made, in cells of up to 22 atoms. The k-meshes have 72 to 80 points. The order's distortion, which is averaged out of the structure, is left out of these runs too. It lowers the calculated order, so the model can understate that order's stability and its ordering temperature.", "They are fitted to E = −Σ J e·e over pairs of unit vectors, so a positive J favours parallel spins. There are 5 couplings, out to 7.9 Å, which take in those of longer bonds. The fit has no separate term for one bond within that reach, at 7.82 Å, so its coupling is either missing or taken in by others. They have as many terms as there are energies, so nothing tests the fit.", "The model leaves out anisotropy, which can hold a collinear order against a small gain.", "The Curie–Weiss temperature is much rougher than an ordering temperature, and can have the wrong sign where couplings compete.", "A coupling's neighbours are the number of such pairs that an atom of its first site has, on average.", "With the same couplings, quantum spins S would have mean-field and Curie–Weiss temperatures (S + 1)/S times as large as these classical ones.", "With a U the couplings and magnons may still be too strong. Classical spins order too low, which can hide that in the temperature.", "An element's sites are numbered as they come in the structure.", "The remaining notes are on the crystal's structure and ground state.", "r²SCAN+U+rVV10 can choose the wrong magnetic order, or give one to a crystal that really has none."], "caution": "Some of these results are doubtful; see the notes after them.", "structure": {"cell": {"a": 8.709, "b": 5.363, "c": 5.848, "beta": 89.1}, "sites": [["Cr", "2a", 0, 0, 0], ["Cr", "4i", 0.3539, 0, 0.259], ["O", "4i", 0.2157, 0, 0.0717], ["O", "4i", 0.2902, 0, 0.5103], ["O", "8j", 0.035, 0.2451, 0.7798]], "relaxed_in": "r²SCAN+U+rVV10 (U = 1 eV on Cr)", "starting_structure": "a calculated one from the Materials Project"}, "values": {"neel_temperature_K": 4.6, "mean_field_temperature_K": 11, "curie_weiss_temperature_K": -7.8, "model_keeps_the_order": false, "magnon_bandwidth_meV": null, "mean_spins_with_what_they_induce_μB": {"Cr1": 2.0}, "chief_couplings": [{"pair": "Cr1–Cr1", "distance_Å": 5.11, "neighbours": 4, "spins": "half opposed", "J_meV": -0.28}, {"pair": "Cr1–Cr1", "distance_Å": 5.36, "neighbours": 2, "spins": "opposed", "J_meV": -1.03}, {"pair": "Cr1–Cr1", "distance_Å": 5.85, "neighbours": 2, "spins": "parallel", "J_meV": 0.34}, {"pair": "Cr1–Cr1", "distance_Å": 7.72, "neighbours": 4, "spins": "half opposed", "J_meV": 0.15}, {"pair": "Cr1–Cr1", "distance_Å": 7.93, "neighbours": 4, "spins": "opposed", "J_meV": -0.03}]}, "ground_state": {"method": "r²SCAN+U+rVV10", "program": "dft", "energy_above_hull_meV_per_atom": 99, "magnetic_order": "antiferromagnetic"}, "notes_on_the_results": {"notes": ["All of one atom's couplings add up to: Cr1 +2.84 meV. In such a sum each counts as positive where it favours this order. In the model, parallel spins lie 2.4 meV per spin above this order, with the structure held.", "Cooled in UppASD, the model ends in a spiral or canted state, 0.01 meV per spin below this order. That gain is 0.5% of the cooled state's energy. In that state the Cr1–Cr1 pairs at 5.11 Å that are parallel in this order have a mean cosine of +0.17, and the Cr1–Cr1 pairs at 5.11 Å that are opposed in this order have a mean cosine of −0.30.", "In a classical Monte Carlo (UppASD) the cooled state orders at 4.6 K, against 11 K in mean field. That state isn't the collinear order that was calculated, but is nearly level with it and has no net moment either, so its temperatures are taken for the crystal's. In one direction its order has next to no stiffness, since its layers or chains are hardly coupled or since couplings cancel, and a lone layer or chain of such spins never quite orders. So the Monte Carlo's figure is only an estimate: the temperature at which the order spreads across the finite sample that was simulated, or across one of its layers. Whether and where the real crystal orders would depend on its anisotropy and on quantum fluctuations, which are left out.", "The remaining notes are on the crystal's structure and ground state.", "The crystal's relaxation moved far from the starting structure.", "Another structure of this formula, one from Alexandria in space group Pnnm, lies 7 meV per atom below the crystal.", "In its magnetic order, a distortion shifts atoms by up to 0.01 Å, which is averaged out in the structure that is given.", "In our tests on oxides of tetravalent or pentavalent Cr, so narrow a gap in r²SCAN with a U was typically a quarter of HSE06's. So it may be several times too narrow, though the only one that we could set against measurement was too wide."]}, "run_times": {"this_property": ["r²SCAN+U+rVV10 single point, 10 runs (22 atoms, spin-polarised): from 12 s (72 k-points) to 21 s (80 k-points) on 16 vCPUs (AMD EPYC), summing to 2.5 min.", "UppASD, classical Heisenberg Monte Carlo temperature scan with the model's ground state and spin waves (2 spins and 16 couplings per cell, supercells of some thousands of spins): 72 s on 16 vCPUs (AMD EPYC).", "Together these used 60 vCPU-minutes."]}}